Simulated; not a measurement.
{"formula": "Ba2Pt6ZnGe", "space_group": "C2/m", "property": "orbital make-up of the electronic states", "method": {"name": "r²SCAN, with Löwdin's projections of the states", "program": "our DFT code", "known_error": "In our tests on 61 crystals, our DFT code and VASP agreed within 0.05 eV on a centre and 1 point on a share nine times in ten, but another choice of orbitals often changes a share by 10 to 60% of itself, and typically moves a centre by 0.1 eV, or by 0.3 for an early metal's d and 0.7 for a metal's p."}, "notes": ["Our DFT code projects the states on free atoms' orbitals, made orthogonal by Löwdin's method, and our own script averages over energy, so counts and shares are approximate.", "A shell's centre is the mean energy of the middle 80% of its filled states, over all its element's atoms, and its marks are the means around their 10% and 90% points. Its count includes its share of the bonds, so a formally empty shell has one too.", "In our tests against measurement (in arXiv:1505.05245 and arXiv:2007.11150), r²SCAN put the d states of Zn and Cd 1.6 to 3.2 eV too high.", "Energies are from the Fermi level, and states are counted down to −12 eV, or −17 for Ba 5p, Zn 3d, Ge 4s and Ge 4p. A shell may have gaps between its marks, so its centre is a mean and needn't be a level. Weight in a distant band can pull a mark far out, and the centre too.", "Densities of states are of both spins, and are converged to about 5%, except beside narrow peaks and in dips. Those at the Fermi level are averaged over about 0.1 eV, so beside a steep edge they take in its tail.", "The rest of the states lies in shells that aren't named, such as most elements' outer s, or in no orbital, as between the atoms. Most metals' empty p shells aren't projected on, so their neighbours' counts and shares take in part of that weight.", "The empty d shell of Ba is projected on for the shares, and not for the counts.", "The d shell of Ba is wide enough to take in part of the neighbours' states, so its weight at the Fermi level can be too high.", "These states are calculated without spin–orbit coupling, which would split Ba 5p and Pt 5d."], "structure": {"cell": {"a": 12.404, "b": 5.61, "c": 8.316, "beta": 130.87}, "sites": [["Ba", "4i", 0.2609, 0, 0.816], ["Pt", "4i", 0.248, 0, 0.3823], ["Pt", "8j", 0.0279, 0.2407, 0.2903], ["Zn", "2a", 0, 0, 0], ["Ge", "2d", 0, 0.5, 0.5]], "relaxed_in": "r²SCAN", "starting_structure": "a calculated one from the Alexandria database"}, "values": {"filled_shells": {"Ba 5p": {"electrons_per_atom": 6.0, "centre_eV": -12.97, "lower_mark_eV": -13.1, "upper_mark_eV": -12.3}, "Pt 5d": {"electrons_per_atom": 9.2, "centre_eV": -2.77, "lower_mark_eV": -4.9, "upper_mark_eV": -1.0}, "Zn 3d": {"electrons_per_atom": 10.0, "centre_eV": -7.03, "lower_mark_eV": -7.4, "upper_mark_eV": -6.3}, "Ge 4s": {"electrons_per_atom": 1.5, "centre_eV": -9.37, "lower_mark_eV": -10.4, "upper_mark_eV": -3.6}, "Ge 4p": {"electrons_per_atom": 3.0, "centre_eV": -3.81, "lower_mark_eV": -6.8, "upper_mark_eV": -0.8}}, "states_at_the_fermi_level_per_eV_per_atom": 0.22, "mean_states_per_eV_per_atom_in_ranges_from_the_fermi_level": {"−1.5 to 0 eV": 0.95, "−0.3 to 0 eV": 0.33, "0 to 0.3 eV": 0.2, "0 to 1.5 eV": 0.32}, "shares_at_the_fermi_level_percent": {"Pt 5d": 52, "Ba 5d": 9, "Ge 4p": 9, "the rest": 29}, "states_at_the_fermi_level_per_eV_per_atom_of_its_element": {"Ba 5d": 0.1, "Pt 5d": 0.19, "Zn 3d": 0.01, "Ge 4s": 0.01, "Ge 4p": 0.2}}, "ground_state": {"method": "r²SCAN", "program": "our DFT code", "energy_above_hull_meV_per_atom": 63, "magnetic_order": "none"}, "notes_on_the_results": {"notes": ["Within 1.5 eV of the Fermi level the density of states, per eV and atom and averaged over about 0.1 eV, is highest (2.00) at the lower end of that range. Within 1.5 eV of the Fermi level it is lowest (0.20) at +0.15 eV."]}, "run_times": {"this_property": ["Our DFT code, r²SCAN single point with density of states, 2 runs (10 atoms, 8×8×8 k-mesh, 14×14×14 k-mesh for the density of states): 79 to 84 s each on 16 vCPUs (AMD EPYC).", "Of these, the runs added for the analysis of the shells (methods run: r²SCAN) used 22 vCPU-minutes.", "Of these, the runs added for the analysis of the Fermi level (methods run: r²SCAN) used 21 vCPU-minutes.", "A calculation may also rest on runs that weren't added for it."]}}